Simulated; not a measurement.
{"formula": "ZnO", "space_group": "P6_3mc", "property": "point defect", "of": {"defect": "Zn vacancy", "site": ["Zn", "2b", "1/3", "2/3", 0.8333]}, "method": {"name": "HSE06 supercell at one k-point, with the atoms held where r²SCAN left them after a search in PBEsol, and corrected for its size", "program": "VASP 6.6.1, with our DFT code for the band gap and the permittivities, and pydefect 0.10.1 for the correction"}, "notes": ["VASP then ran HSE06 on six of the defect's structures and on the perfect cell, with the atoms held. Those are the states that were stable in r²SCAN or might become so, and the hybrid hasn't tested any other charge. The valence-band top is the perfect cell's highest level, moved by r²SCAN's step from its k-point to the true top, and the gap of 2.4 eV is HSE06's by our DFT code.", "At a charge of 0 or above, the vacancy's holes can bond the anions around it in many ways. So further starting structures brought those anions together, or moved one towards the empty site. The most promising new structures, if any, were also relaxed in r²SCAN, and count where it finds them clearly lower. A still lower one isn't ruled out.", "Each charge's spin was chosen at a k-point that splits degenerate levels, and in PBEsol unless another came close there, so a higher one may be the true one. Only the nearest neighbours are listed, so longer bonds may be left out.", "The remaining notes are on the crystal's structure and ground state.", "A crystal with this formula and space group has been made, but this one began from another, predicted structure, and needn't have the same arrangement of atoms.", "The gap of an oxide of Zn, Cd, In or tetravalent Sn in r²SCAN is often half the real one."], "caution": "Some of these results are doubtful; see the notes after them.", "values": {"host_band_gap_eV": 2.44, "stable_charges": [2, 0, -1, -2], "transition_levels": [{"charges": "+2/0", "above_valence_band_eV": 0.43, "below_conduction_band_eV": 2.01}, {"charges": "0/-1", "above_valence_band_eV": 0.64, "below_conduction_band_eV": 1.8}, {"charges": "-1/-2", "above_valence_band_eV": 1.32, "below_conduction_band_eV": 1.12}]}, "structure": {"cell": {"a": 3.224, "c": 15.732}, "sites": [["Zn", "2a", 0, 0, 0], ["Zn", "2b", "1/3", "2/3", 0.1665], ["Zn", "2b", "1/3", "2/3", 0.8333], ["O", "2a", 0, 0, 0.1252], ["O", "2b", "1/3", "2/3", 0.292], ["O", "2b", "1/3", "2/3", 0.9588]], "relaxed_in": "r²SCAN", "starting_structure": "a calculated one from the Open Quantum Materials Database"}, "ground_state": {"method": "r²SCAN", "program": "our DFT code", "energy_above_hull_meV_per_atom": 6, "magnetic_order": "none"}, "notes_on_the_results": {"notes": ["Charges from +2 to −2 were calculated, in a supercell of 108 atoms whose images lie 9.7 Å apart. There, at one mean-value k-point, away from Γ, VASP relaxed 31 defect structures with PBEsol, and then, with r²SCAN, the best at each charge that the defect held. A relaxation stops, often at its first step in the second functional, once it is predicted to gain under 4 meV more in the first or 8 meV in the second, and that gain is counted. One that runs out of steps may have up to 50 meV left. The size correction (after Kumagai and Oba) uses a static permittivity of 9.1 to 9.4 by axis. Of three sites it is on the one that is lowest at a charge of −2, by 0.05 and 0.09 eV in PBEsol. Its other charges were started only there, and on another site its levels may differ.", "As the Fermi level rises through the gap, the defect's charge goes from +2 to 0, then −1, then −2. (+2/0) lies 0.43 eV above the valence-band top and 2.01 eV below the conduction-band bottom. It takes more than one electron at once (negative U), and there the charge +1 lies 0.36 eV higher. (0/−1) lies 0.64 eV above the valence-band top and 1.80 eV below the conduction-band bottom. (−1/−2) lies 1.32 eV above the valence-band top and 1.12 eV below the conduction-band bottom.", "Counting from the valence-band top, the study from r²SCAN's energies, in the same gap, has (+2/−1) at 0.25 eV; (−1/−2) at 1.70 eV. Not all of that study's levels are settled.", "At a charge of −2, its 4 nearest O (at first 1.97 Å away) move about 0.15 Å outwards. At a charge of −1, with one unpaired electron and 57% of the atoms' spin on one O, its 4 nearest O (at first 1.97 Å away) move about 0.2 Å outwards. At a charge of 0, with two unpaired electrons and 71% of the atoms' spin on four O, its 4 nearest O (at first 1.97 Å away) move about 0.2 Å outwards. At a charge of +2, one O atom nearby moves 2.0 Å, into the empty site, and then has 2 O at 1.49 Å.", "At a charge of +1, HSE06 leaves a force of 1.7 eV/Å, net of any in the perfect cell, on an atom of a localised state that misses being stable by 0.36 eV, so that state might gain up to some tenths of an eV by relaxing.", "HSE06 often makes so wide a gap too narrow, by a few tenths of an eV or, in the widest, by over 2 eV, so levels may lie further from one edge or both than is given, and one just inside the true gap may be missed.", "The remaining notes are on the crystal's structure and ground state.", "The crystal lies 6 meV per atom above another structure of this formula, a measured one (COD 2300450) in space group P6_3mc too but with its atoms arranged differently."], "on_the_method": {"known_error": "This sort of defect wasn't checked systematically, but donors' levels deeper than 0.1 eV were 0.3 eV from measured ones on average, and anion vacancies' 0.5 eV."}}, "run_times": {"this_property": ["Our DFT code, r²SCAN single point (12 atoms, 98 k-points): 8 s on 4 vCPUs (AMD EPYC).", "Our DFT code, HSE06 single point (12 atoms, 162 k-points): 40 s on 16 vCPUs (AMD EPYC).", "Our DFT code, r²SCAN single point with band energies (12 atoms, 162 k-points, bands at 4 k-points): 9 s on 4 vCPUs (AMD EPYC).", "Our DFT code, r²SCAN DFPT Γ-point phonons, permittivity and Born charges with their ground state (12 atoms, 200 k-points, 675-point k-mesh for the density and further k-points of its own for the field's response): 90 s on 16 vCPUs (AMD EPYC).", "pydefect, finite-size charge corrections, 36 runs: 2 to 4 s each on 4 vCPUs (AMD EPYC), summing to 1.7 min.", "Its runs, timed or not, include those on the perfect crystal, and the semilocal search for the defect's structures."]}}